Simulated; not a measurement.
{"formula": "PuRu2SiC", "space_group": "Cmcm", "property": "plasma frequency and Fermi velocity", "method": {"name": "r²SCAN", "program": "The DFT code and BoltzTraP2 26.3.1", "known_error": "In our tests on 28 metals, its plasma frequencies missed the measured ones by 13% in the median and were mostly too high, most of all in the magnets Fe and FeSn, at 1.7 and 2.6 times the measured."}, "notes": ["BoltzTraP2 interpolated the bands from 8062 irreducible k-points. The sums over the Fermi surface are at 300 K, without spin–orbit coupling, averaged over magnetic domains. The plasma frequency is Drude's, unscreened. All electrons are taken to have one mean free path λ, which isn't calculated. Correlations that make electrons heavier are left out.", "In reality an actinide's 5f bands are much changed by spin–orbit coupling and by correlation, which are left out, so these figures are only a rough guide wherever those bands reach the Fermi level.", "These are the figures of the magnetic order that is given, and can change much with that order.", "The remaining notes are on the crystal's structure and ground state.", "A partly filled 5f shell has several states in r²SCAN, and a calculation can end in one that is up to 0.1 eV per atom above the lowest, with another gap and another ranking of the magnetic orders. In our tests, r²SCAN's volumes for metals with moments on plutonium ran from 6% too small to 10% too large.", "The ground state's moments on plutonium are the spins alone, without the orbital moments that spin–orbit coupling brings. The real moments on plutonium, and their order, may be quite different, and in many such metals they vanish.", "DFT can miss strong correlation in the 5f bands of plutonium, so the real states at the Fermi level may be quite different.", "r²SCAN can give a metal moments that are too large, or that the real one lacks, and can choose the wrong order."], "caution": "The crystal's structure or ground state is in some doubt; see the notes after the results.", "structure": {"cell": {"a": 3.863, "b": 11.115, "c": 7.071}, "sites": [["Pu", "4c", 0, 0.4473, 0.25], ["Ru", "8f", 0, 0.1648, 0.0571], ["Si", "4c", 0, 0.727, 0.25], ["C", "4a", 0, 0, 0]], "relaxed_in": "r²SCAN", "starting_structure": "a calculated one from the Alexandria database"}, "values": {"plasma_frequency_eV": 2.14, "rms_fermi_velocity_1e5_m_per_s": 1.85, "resistivity_times_mean_free_path_1e-16_ohm_m2": 22.5, "lowest_plasma_frequency_eV": 1.94, "highest_plasma_frequency_eV": 2.26, "resistivity_times_mean_free_path_along_best_axis_1e-16_ohm_m2": 20.3, "resistivity_times_mean_free_path_along_worst_axis_1e-16_ohm_m2": 25.4}, "ground_state": {"method": "r²SCAN", "program": "dft", "energy_above_hull_meV_per_atom": 0, "magnetic_order": "antiferromagnetic", "kind_of_order_is_decided_in_this_method": false}, "notes_on_the_results": {"notes": ["The plasma frequency is 2.26 eV along c, 2.22 along a and 1.94 along b, with a root mean square of 2.14. On their own k-mesh, these sums have 0.78 states per eV and atom at the Fermi level.", "The resistivity times λ is 20.3 × 10⁻¹⁶ Ω m² along c, 22.4 along a and 25.4 along b, with a harmonic mean of 22.5.", "The remaining notes are on the crystal's structure and ground state.", "The magnetic order is undecided, since the lowest states are too close to rank with confidence.", "In its magnetic order, a distortion shifts atoms by up to 0.01 Å, which is averaged out in the structure that is given."]}, "run_times": {"this_property": ["r²SCAN single point with band energies, with its SCF unconverged, 38 runs (20 atoms, 384 k-points, spin-polarised): from 4.3 min to 18 min (both of those: bands at 320 k-points) on 16 vCPUs, summing to 4.6 h.", "r²SCAN single point with band energies, 38 runs (20 atoms, 384 k-points, spin-polarised): from 9.2 min (bands at 347 k-points) to 36 min (bands at 384 k-points) on 32 vCPUs, summing to 10 h.", "BoltzTraP2, band interpolation and Boltzmann transport, 4 runs (20 atoms, 28 bands): from 8 s (136 irreducible k-points) to 40 s (2,776 irreducible k-points) on 4 vCPUs, summing to 72 s.", "BoltzTraP2, band interpolation and Boltzmann transport (20 atoms, 28 bands, 8,062 irreducible k-points): 2.8 min on 32 vCPUs (AMD EPYC).", "Together these used 397 vCPU-hours."]}}